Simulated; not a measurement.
{"formula": "Rb3SnSb3", "space_group": "Cm", "property": "relaxed structure and formation energy", "method": {"name": "r²SCAN+rVV10", "program": "dft"}, "notes": ["A learned potential took the relaxation's first steps, and DFT finished it. No distortion of lower symmetry was looked for, except any that an order of spins or orbitals brings, so the crystal may be unstable against one.", "The values with spin–orbit coupling rest on a further run, with no atom moved. All the others leave it out.", "The hull is built from a list of measured and predicted phases of these elements, in the same method. Most of those were relaxed by a learned potential and then loosely by DFT, which in a few left the potential's cell as it was.", "A label such as Rb1 counts that element's sites, in the structure's order.", "The formation energy is relative to bcc Rb, grey Sn and rhombohedral Sb.", "Our list of phases has no other structure of this formula, so none was compared."], "caution": "Some of these results are doubtful; see the notes after them.", "structure": {"cell": {"a": 18.232, "b": 4.339, "c": 7.199, "beta": 96.71}, "sites": [["Rb", "2a", 0, 0, 0], ["Rb", "2a", 0.2894, 0, 0.7418], ["Rb", "2a", 0.586, 0, 0.4981], ["Sn", "2a", 0.2065, 0, 0.2512], ["Sb", "2a", 0.3666, 0, 0.2415], ["Sb", "2a", 0.6678, 0, -0.0041], ["Sb", "2a", 0.918, 0, 0.4863]], "relaxed_in": "r²SCAN+rVV10", "before_relaxation": {"source": "a calculated one, made by putting other elements into a structure from the Materials Project or the Crystallography Open Database and relaxing it with the learned potential PET-OMat", "space_group": "Cm", "cell": {"a": 18.357, "b": 4.507, "c": 7.279, "beta": 96.14}, "sites": [["Rb", "2a", 0, 0, 0], ["Rb", "2a", 0.2893, 0, 0.746], ["Rb", "2a", 0.585, 0, 0.4988], ["Sn", "2a", 0.2081, 0, 0.2531], ["Sb", "2a", 0.3681, 0, 0.2442], ["Sb", "2a", 0.6689, 0, 0.003], ["Sb", "2a", 0.9144, 0, 0.4805]]}}, "values": {"formation_energy_eV_per_atom": -0.49, "energy_above_hull_meV_per_atom": 19, "cohesive_energy_eV_per_atom": 2.54, "band_gap_eV": 0.0, "states_at_fermi_level_per_eV_per_atom": 0.017, "unenhanced_sommerfeld_coefficient_mJ_per_K2_per_mol_of_atoms": 0.04, "density_g_per_cm3": 4.35, "volume_Å3_per_atom": 40.4, "magnetic_order": "none", "formation_energy_with_spin_orbit_eV_per_atom": -0.492, "band_gap_with_spin_orbit_eV": 0.0, "states_at_fermi_level_with_spin_orbit_per_eV_per_atom": 0.017, "dimensions_of_bonding": 3, "is_polar": true, "nearest_neighbours_Å": {"Sb–Sb": 2.88, "Sn–Sb": 2.88, "Rb–Sn": 3.68, "Rb–Sb": 3.71}, "neighbours": {"Rb1": "6 Sb at 3.75 to 3.96 Å, 1 Sn at 3.98 Å and 8 Rb at 4.33 to 4.64 Å", "Rb2": "1 Sn at 3.68 Å, 6 Sb at 3.71 to 4.02 Å and 6 Rb (2 at 4.34, 2 at 4.47 and 2 at 4.61 Å) [1 more Sn at 4.13 Å]", "Rb3": "2 Sn at 3.69 Å, 5 Sb at 3.72 to 4.21 Å and 8 Rb at 4.33 to 4.64 Å", "Sn": "3 Sb (2 at 2.88 and 1 at 2.93 Å) and 4 Rb (1 at 3.68, 2 at 3.69 and 1 at 3.98 Å) [1 more Rb at 4.13 Å]", "Sb1": "2 Sb at 2.88 Å, 1 Sn at 2.93 Å and 4 Rb (1 at 3.71, 2 at 3.83 and 1 at 4.02 Å) [1 more Rb at 4.21 Å]", "Sb2": "2 Sn at 2.88 Å (98° apart) and 6 Rb at 3.72 to 4.07 Å", "Sb3": "2 Sb at 2.88 Å (98° apart) and 6 Rb (2 at 3.75, 3 at 3.82 and 1 at 3.96 Å)"}, "lowest_mixture_of_other_formulas": [{"formula": "RbSb", "space_group": "P2_1/c", "share_of_atoms": 0.571, "formation_energy_eV_per_atom": -0.569, "structure_is_from": "the Materials Project"}, {"formula": "RbSnSb", "space_group": "P6_3mc", "share_of_atoms": 0.429, "formation_energy_eV_per_atom": -0.429, "structure_is_by_analogy": true}], "energy_above_that_mixture_meV_per_atom": 19}, "notes_on_the_results": {"notes": ["The states at the Fermi level are averaged over about 0.1 eV. The mesh of k-points doesn't resolve so few, so they and the Sommerfeld coefficient are only rough.", "No moments survive from a start with parallel spins.", "Any gap is under 0.05 eV, as the valence and conduction bands touch or nearly do. They are at most 0.03 eV apart.", "With spin–orbit coupling it has no gap, as the valence and conduction bands touch.", "Its bands, in r²SCAN+rVV10, touch or overlap only slightly, and that functional can close a real gap."], "on_the_method": {"known_error": "On compounds with a large volume per atom in our tests, it missed measured formation enthalpies by 0.06 eV per atom and volumes by 1.7% on average. Its competing phases and elements may have used any of our builds. Put on one zero, their energies agreed within 0.13 meV per atom in nine of ten, but about one magnetic run in fifty ended in another state."}}, "run_times": {"relaxation_and_ground_state": ["The learned potential PET-MAD, first guess at the structure, which DFT may not use (7 atoms): 15 s on 4 vCPUs (Intel Xeon).", "r²SCAN+rVV10 single point, 3 runs (7 atoms): from 11 s (48 k-points, light settings) to 21 s (36 k-points, spin-polarised) on 4 vCPUs (Intel Xeon), summing to 50 s.", "r²SCAN+rVV10 relaxation, 2 runs (7 atoms): 14 s (80 k-points, 8 steps) and 16 s (144 k-points, 4 steps) on 16 vCPUs (Intel Xeon).", "r²SCAN+rVV10 single point with band energies (7 atoms, 120 k-points, bands at 158 k-points): 16 s on 16 vCPUs (Intel Xeon).", "r²SCAN+rVV10 single point with band energies, 2 runs (7 atoms, 120 k-points): 19 s (bands at 24 k-points) and 26 s (bands at 22 k-points) on 4 vCPUs (Intel Xeon).", "r²SCAN+rVV10 single point with density of states (7 atoms, 80 k-points, 640-point k-mesh for the density of states): 24 s on 16 vCPUs (Intel Xeon).", "r²SCAN+rVV10+SOC single point with density of states (7 atoms, 80 k-points, 640-point k-mesh for the density of states): 69 s on 16 vCPUs (AMD EPYC).", "r²SCAN+rVV10+SOC single point with band energies (7 atoms, 80 k-points, bands at 15 k-points): 22 s on 16 vCPUs (Intel Xeon).", "Together these used 50 vCPU-minutes."]}}